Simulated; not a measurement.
{"material": "amorphous SiO₂/largely crystalline HfO₂ with an oxide layer of 75% V and 25% Y", "family": "dipole layers between amorphous silica and largely crystalline hafnia", "design": {"dopant": "V", "codopant": "Y", "share": 25}, "added_cations_1e14_per_cm2": {"V": 5.44, "Y": 1.81}, "method": "Learned potentials made this structure. NEP89 quenched the two films, and PET-MAD relaxed them, and then, with every mass set to 25 u, melted the middle of the stack at 5000 K, held it at 3200 K for 4.5 ps, cooled it to 1400 K in 9 ps and then to 100 K, and relaxed it. r²SCAN at 500 eV (PAW, Γ point, dipole correction) then relaxed it for up to 12 steps, towards 0.12 eV/Å. Atoms tagged 0 stayed where the potentials put them, and those tagged 2 moved as one body. The undoped stacks' and crystalline oxides' values were calculated beforehand in the DFT code, with the same PAW files. A threshold shift is the vacuum step of a blank, which is the same stack with a layer of HfO₂, less this stack's.", "check_against_measurements": "This method missed its check: for six elements, differences between mean shifts were 0.32 V off, where 0.25 was allowed and predicting no change gives 0.44. That supports a large change's direction, and not its size. The other quantities are unchecked. No measured shift was compared for V. Measured with Y alone, in other stacks: −0.14 V for 0.1 nm of its oxide, and −0.22 V for 0.7 nm (Zheng et al., IEEE Transactions on Electron Devices, 2022).", "limits": "There is no silicon channel, gate metal or fixed charge, and the layer was put at the interface by hand. The potentials have no explicit long-range electrostatics. PET-MAD's energies favour large dipoles more than r²SCAN's do, so it probably exaggerates differences between layers. The slab's free faces can set its gap. The melt's height is fixed by an assumed volume for each oxide, which the added thickness mostly repeats.", "note": "This is one small glass. Its step scatters from glass to glass by 0.6 to 1.2 V, depending on the layer, so only the mean of many is a prediction. A state's shares are as the DFT code divides it among the atoms, and another division would give other shares.", "zero_of_the_shifts": "The blank only adds HfO₂ to HfO₂, which should shift nothing, yet its vacuum step lies 0.26 ± 0.05 V from that of the stack with no layer, for an unknown cause. So the zero of these shifts is unsure by about that much, and those from the blank were mostly more negative than the measured ones.", "threshold_shift_of_all_cells_V": {"mean": -0.318, "standard_error": 0.074, "cells": 126, "mean_from_the_stack_with_no_layer": -0.05}, "r2SCAN": {"vacuum_step_hafnia_less_silica_eV": -0.144, "slab_gap_eV": 0.376, "highest_filled_state_shares": {"O": 0.94, "Si": 0.0, "Hf": 0.05, "V": 0.0, "Y": 0.0}, "lowest_empty_state_shares": {"O": 0.24, "Si": 0.01, "Hf": 0.0, "V": 0.75, "Y": 0.0}, "threshold_shift_V": -0.873, "largest_force_left_eV_per_angstrom": 0.649, "dopants": {"V": {"effective_coordination_number": 3.96, "oxygen_bond_angstrom": 1.724, "share_of_its_oxygens_on_Si": 0.26, "share_of_its_oxygens_on_Hf": 0.48}, "Y": {"effective_coordination_number": 5.11, "oxygen_bond_angstrom": 2.279, "share_of_its_oxygens_on_Si": 0.2, "share_of_its_oxygens_on_Hf": 0.5}}, "Si_O_Si_bridges": 42, "oxygens_on_one_Si": 12, "O_O_bonds": 0}, "structure_from_the_learned_potentials": {"cell_angstrom": [10.5, 10.5, 30.0], "elements": "O Si O O O Si Si Si Si O O Si O O O O Si O O O O O O Si O Si O O O O O Si O O O O Si O O Si O O Si O Si Si O O O Si Si Si Si O Si Si O Si O O O Si Si O O O O O O O O O O Hf O O O Hf Hf Hf O O O Hf O O O O Hf Hf Hf Hf O Hf Hf O O O O O Hf Hf O O O Hf Hf Hf O O O O O O O Hf O O O O O O O Hf O O Hf Hf Hf O O Hf O O O O Hf O O O O O O Hf O O V O O O O V O O V O O O O V O Y O Y O V V O O O", "tags": "10011101111111000001100011010111011110101011100001010001110100000111000122221112212121111111212211222121222122221112111221121212211122112211221211111111111111111111111111", "positions_angstrom": [[3.184, 1.819, 11.952], [4.524, 10.298, 5.921], [1.972, 4.996, 6.467], [3.592, 0.154, 9.943], [1.813, 5.248, 10.607], [3.502, 3.323, 12.352], [3.104, 3.962, 7.037], [10.037, 7.197, 12.373], [6.6, 1.664, 16.189], [1.081, 8.771, 10.135], [8.138, 10.033, 12.381], [1.064, 9.538, 11.584], [2.077, 3.962, 12.862], [7.529, 4.282, 10.923], [4.598, 0.019, 7.559], [3.506, 0.895, 5.258], [0.924, 6.164, 6.932], [7.426, 4.479, 6.314], [9.435, 8.549, 8.631], [10.15, 4.012, 11.58], [1.286, 5.254, 16.766], [1.912, 10.171, 6.862], [0.801, 6.593, 8.501], [9.848, 1.529, 6.265], [0.377, 8.542, 12.649], [5.529, 7.304, 10.165], [3.828, 8.836, 5.697], [8.525, 1.993, 11.763], [4.62, 3.964, 6.37], [0.588, 6.016, 12.915], [4.151, 6.479, 9.97], [0.052, 7.691, 9.463], [3.237, 8.404, 8.215], [5.653, 8.198, 16.977], [5.656, 7.58, 11.748], [6.739, 0.289, 17.04], [3.699, 0.347, 11.559], [7.57, 10.186, 7.514], [8.196, 3.979, 13.43], [2.565, 8.672, 6.741], [0.1, 0.345, 11.529], [9.697, 3.078, 6.672], [8.616, 3.577, 11.883], [0.469, 0.502, 15.954], [4.955, 7.355, 13.199], [2.15, 1.126, 6.14], [9.974, 0.565, 7.578], [9.91, 5.659, 6.548], [6.497, 2.114, 6.901], [3.335, 5.106, 10.006], [7.138, 0.727, 6.33], [8.976, 0.488, 11.394], [8.919, 4.444, 7.02], [8.658, 4.427, 8.638], [4.135, 9.626, 8.844], [7.278, 4.878, 9.434], [5.392, 8.754, 9.453], [1.024, 4.774, 11.934], [6.092, 4.233, 8.516], [2.546, 9.846, 12.121], [2.488, 2.455, 7.036], [8.942, 10.105, 8.396], [6.124, 3.7, 6.973], [1.508, 7.546, 6.258], [8.492, 1.073, 5.486], [6.814, 6.438, 9.621], [8.617, 0.228, 9.843], [9.824, 6.972, 10.766], [3.309, 4.565, 8.502], [6.03, 0.002, 5.385], [0.724, 1.404, 5.408], [4.067, 4.099, 11.051], [3.635, 2.664, 22.924], [5.385, 3.78, 23.206], [0.138, 5.19, 22.724], [5.378, 5.151, 24.675], [2.545, 1.165, 18.027], [9.093, 8.25, 19.218], [6.954, 10.476, 20.542], [7.138, 1.197, 24.315], [7.136, 10.441, 22.733], [8.4, 7.855, 17.281], [1.884, 10.401, 24.687], [3.845, 5.17, 20.54], [7.132, 7.914, 22.916], [2.579, 6.199, 19.158], [7.532, 1.705, 19.648], [8.839, 5.398, 15.702], [6.498, 10.132, 13.505], [3.636, 10.132, 20.548], [8.929, 3.197, 19.411], [9.013, 7.488, 15.317], [3.623, 5.191, 22.724], [0.381, 0.058, 20.665], [8.889, 3.779, 23.209], [8.882, 5.154, 24.676], [4.57, 3.467, 13.554], [5.424, 3.796, 20.962], [8.89, 10.402, 24.685], [5.386, 10.402, 24.689], [5.383, 9.032, 23.216], [5.594, 2.826, 19.171], [3.632, 10.44, 22.732], [5.12, 5.805, 18.883], [0.138, 2.664, 22.926], [3.629, 6.442, 24.309], [1.886, 3.782, 23.212], [1.747, 2.782, 19.535], [0.137, 10.442, 22.728], [0.131, 7.916, 22.919], [5.389, 2.344, 24.735], [1.878, 7.595, 24.739], [8.6, 4.035, 21.077], [5.278, 6.405, 21.235], [7.335, 9.3, 18.909], [3.637, 1.195, 24.315], [0.361, 7.926, 15.515], [5.206, 2.225, 16.982], [2.215, 1.143, 20.563], [1.888, 2.344, 24.742], [5.383, 7.592, 24.737], [3.449, 9.022, 18.858], [10.358, 1.932, 20.157], [7.13, 6.445, 24.305], [1.86, 9.204, 21.117], [7.128, 5.19, 22.72], [4.115, 7.322, 18.077], [8.883, 9.032, 23.212], [0.137, 1.193, 24.316], [8.929, 9.568, 20.938], [8.328, 6.783, 20.18], [6.91, 5.498, 20.595], [7.139, 2.665, 22.922], [8.879, 7.594, 24.736], [0.246, 4.492, 19.164], [2.311, 2.549, 15.775], [1.881, 9.032, 23.212], [3.631, 7.915, 22.925], [5.852, 6.073, 13.79], [2.137, 3.967, 21.054], [1.882, 5.152, 24.686], [8.887, 2.345, 24.742], [10.006, 3.048, 15.032], [0.131, 6.446, 24.309], [5.124, 1.0, 19.925], [0.12, 9.705, 18.862], [0.574, 2.153, 16.101], [0.189, 7.212, 18.327], [7.968, 2.521, 16.425], [7.171, 4.143, 18.895], [5.362, 8.642, 14.062], [7.047, 9.076, 17.019], [3.65, 3.454, 19.028], [2.835, 7.627, 16.603], [8.384, 3.886, 15.157], [5.409, 9.281, 21.107], [5.172, 0.14, 12.134], [0.218, 2.545, 17.681], [7.696, 9.107, 15.304], [5.182, 4.736, 14.628], [3.484, 0.1, 15.929], [2.084, 6.465, 14.93], [3.424, 6.933, 13.3], [1.544, 9.336, 17.164], [8.782, 7.14, 13.35], [1.052, 5.763, 18.329], [3.454, 1.533, 16.667], [3.976, 5.248, 15.625], [6.508, 4.128, 15.482], [6.368, 1.251, 14.659]]}, "structure_after_r2SCAN": {"cell_angstrom": [10.5, 10.5, 30.0], "elements": "O Si O O O Si Si Si Si O O Si O O O O Si O O O O O O Si O Si O O O O O Si O O O O Si O O Si O O Si O Si Si O O O Si Si Si Si O Si Si O Si O O O Si Si O O O O O O O O O O Hf O O O Hf Hf Hf O O O Hf O O O O Hf Hf Hf Hf O Hf Hf O O O O O Hf Hf O O O Hf Hf Hf O O O O O O O Hf O O O O O O O Hf O O Hf Hf Hf O O Hf O O O O Hf O O O O O O Hf O O V O O O O V O O V O O O O V O Y O Y O V V O O O", "tags": "10011101111111000001100011010111011110101011100001010001110100000111000122221112212121111111212211222121222122221112111221121212211122112211221211111111111111111111111111", "positions_angstrom": [[3.313, 1.761, 12.057], [4.524, 10.298, 5.921], [1.972, 4.996, 6.467], [3.602, 0.163, 9.945], [1.803, 5.174, 10.567], [3.522, 3.299, 12.389], [3.104, 3.962, 7.037], [10.052, 7.124, 12.305], [6.734, 1.432, 16.13], [1.091, 8.767, 10.12], [8.156, 9.892, 12.344], [1.082, 9.496, 11.59], [2.035, 3.851, 12.811], [7.51, 4.217, 10.907], [4.598, 0.019, 7.559], [3.506, 0.895, 5.258], [0.924, 6.164, 6.932], [7.426, 4.479, 6.314], [9.435, 8.549, 8.631], [10.124, 3.916, 11.51], [1.193, 4.915, 16.485], [1.912, 10.171, 6.862], [0.801, 6.593, 8.501], [9.848, 1.529, 6.265], [0.419, 8.444, 12.619], [5.532, 7.256, 10.192], [3.828, 8.836, 5.697], [8.496, 1.901, 11.758], [4.62, 3.964, 6.37], [0.59, 5.925, 12.826], [4.142, 6.446, 10.0], [0.06, 7.698, 9.445], [3.237, 8.404, 8.215], [5.506, 7.975, 16.842], [5.731, 7.39, 11.787], [6.877, 0.025, 16.917], [3.753, 0.294, 11.573], [7.57, 10.186, 7.514], [8.213, 3.858, 13.402], [2.565, 8.672, 6.741], [0.098, 0.287, 11.569], [9.697, 3.078, 6.672], [8.594, 3.484, 11.854], [0.678, 0.185, 15.559], [5.059, 7.162, 13.26], [2.15, 1.126, 6.14], [9.974, 0.565, 7.578], [9.91, 5.659, 6.548], [6.497, 2.114, 6.901], [3.342, 5.064, 10.018], [7.138, 0.727, 6.33], [8.973, 0.405, 11.406], [8.919, 4.444, 7.02], [8.658, 4.427, 8.638], [4.135, 9.626, 8.844], [7.279, 4.862, 9.436], [5.356, 8.725, 9.513], [1.001, 4.664, 11.867], [6.092, 4.233, 8.516], [2.572, 9.801, 12.108], [2.488, 2.455, 7.036], [8.942, 10.105, 8.396], [6.124, 3.7, 6.973], [1.508, 7.546, 6.258], [8.492, 1.073, 5.486], [6.822, 6.422, 9.603], [8.632, 0.205, 9.844], [9.839, 6.934, 10.703], [3.309, 4.565, 8.502], [6.03, 0.002, 5.385], [0.724, 1.404, 5.408], [4.06, 4.034, 11.047], [3.469, 2.193, 22.755], [5.22, 3.309, 23.037], [-0.027, 4.719, 22.555], [5.213, 4.68, 24.506], [2.741, 0.492, 17.537], [8.933, 7.822, 19.073], [6.786, 10.032, 20.427], [6.972, 0.726, 24.146], [6.97, 9.97, 22.564], [8.225, 7.488, 17.122], [1.718, 9.93, 24.518], [3.696, 4.774, 20.407], [6.967, 7.443, 22.747], [2.452, 5.676, 18.856], [7.379, 1.275, 19.553], [8.89, 5.112, 15.672], [6.52, 9.954, 13.488], [3.498, 9.572, 20.339], [8.767, 2.777, 19.284], [8.876, 7.184, 15.173], [3.458, 4.72, 22.555], [0.23, -0.37, 20.497], [8.723, 3.308, 23.039], [8.716, 4.683, 24.506], [4.526, 3.579, 13.622], [5.222, 3.377, 20.806], [8.725, 9.93, 24.516], [5.22, 9.931, 24.519], [5.217, 8.561, 23.046], [5.476, 2.345, 19.073], [3.466, 9.969, 22.562], [5.029, 5.461, 18.828], [-0.028, 2.193, 22.757], [3.463, 5.971, 24.14], [1.72, 3.31, 23.043], [1.683, 2.328, 19.31], [-0.029, 9.971, 22.558], [-0.034, 7.445, 22.75], [5.223, 1.873, 24.566], [1.712, 7.124, 24.57], [8.466, 3.606, 20.927], [5.107, 5.962, 21.17], [7.183, 8.899, 18.761], [3.471, 0.724, 24.146], [0.203, 7.621, 15.382], [5.334, 1.974, 16.869], [2.098, 0.604, 20.158], [1.722, 1.873, 24.573], [5.218, 7.121, 24.568], [3.337, 8.429, 18.699], [10.232, 1.497, 19.905], [6.965, 5.974, 24.135], [1.69, 8.748, 20.94], [6.962, 4.719, 22.551], [4.029, 6.776, 17.746], [8.718, 8.561, 23.042], [-0.028, 0.722, 24.146], [8.783, 9.112, 20.772], [8.156, 6.363, 20.024], [6.73, 5.088, 20.451], [6.974, 2.194, 22.752], [8.713, 7.123, 24.567], [0.072, 4.015, 18.845], [2.439, 2.355, 15.518], [1.716, 8.561, 23.043], [3.465, 7.444, 22.756], [6.106, 6.109, 14.06], [1.985, 3.513, 20.832], [1.716, 4.681, 24.517], [8.721, 1.874, 24.573], [10.062, 2.797, 14.899], [-0.034, 5.975, 24.14], [4.988, 0.5, 19.781], [-0.042, 9.27, 18.692], [0.782, 1.818, 15.821], [0.01, 6.74, 18.178], [8.059, 2.352, 16.444], [6.999, 3.711, 18.779], [5.216, 8.567, 14.0], [6.946, 8.77, 16.909], [3.542, 2.955, 18.763], [2.688, 7.441, 16.358], [8.509, 3.598, 15.107], [5.274, 8.789, 20.939], [5.233, 0.014, 12.081], [0.533, 2.03, 17.436], [7.607, 8.819, 15.153], [5.247, 4.742, 14.752], [4.007, 0.16, 15.264], [2.001, 6.209, 14.815], [3.635, 6.432, 13.353], [1.422, 9.025, 17.056], [8.748, 6.98, 13.188], [0.9, 5.318, 18.084], [3.64, 1.278, 16.342], [4.172, 5.284, 15.952], [6.516, 3.927, 15.418], [6.632, 1.132, 14.56]]}, "run_times": ["melt and quench of 2 cells with the learned potential PET-MAD, 64 runs (170 atoms): 2,615 to 6,395 s each on 4 vCPUs (AMD EPYC, Intel Xeon).", "r²SCAN relaxation, 128 runs (170 atoms): 99 to 728 s each on 16 vCPUs (AMD EPYC, Intel Xeon).", "HSE06 single point, 4 runs (170 atoms): 606 to 1,028 s each on 16 vCPUs (AMD EPYC, Intel Xeon)."]}